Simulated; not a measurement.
{"formula": "C10H10ClFN2OS", "space_group": "P-1", "property": "relaxed structure and formation energy", "method": {"name": "r²SCAN+rVV10", "program": "dft", "known_error": "On molecular and organic crystals with hydrogen in our tests, none with a Hubbard U, it put 14 formation energies 0.1 eV per atom below their measured enthalpies, and made volumes 5% too small, on average. Its competing phases and elements may have used any of our builds. Put on one zero, their energies agreed within 0.13 meV per atom in nine of ten, but about one magnetic run in fifty ended in another state."}, "notes": ["The hull is built from a list of measured and predicted phases of these elements, in the same method. Most of those were relaxed by a learned potential and then loosely by DFT, which in a few left the potential's cell as it was.", "The formation energy leaves out zero-point energy, which matters with so much hydrogen, and in our tests those of compounds rich in N–H bonds lay 0.06 to 0.19 eV per atom below their measured enthalpies.", "The cohesive energy is relative to free atoms, and not to free molecules.", "An organic compound can lie far above the hull and still keep, since its bonds change only over high barriers.", "The groups are judged by their atoms' distances, and leave out bonds to metals.", "A label such as C1 counts that element's sites, in the structure's order.", "Our list of phases has no other structure of this formula, so none was compared.", "In a crystal of molecules, the gap in r²SCAN+rVV10 was typically 35 to 45% narrower than by G₀W₀ in our tests."], "values": {"formation_energy_eV_per_atom": -0.245, "energy_above_hull_meV_per_atom": 263, "cohesive_energy_eV_per_atom": 4.79, "band_gap_eV": 2.9, "gap_is_direct": false, "least_direct_gap_eV": 2.92, "density_g_per_cm3": 1.63, "volume_Å3_per_atom": 10.23, "magnetic_order": "none", "covalent_groups_of_non_metals_per_formula_unit": {"C10H10ClFN2OS": 1}, "dimensions_of_bonding": 0, "is_polar": false, "nearest_neighbours_Å": {"H–N": 1.03, "C–H": 1.08, "C–O": 1.23, "C–N": 1.34, "C–F": 1.35, "C–C": 1.38, "C–S": 1.67, "C–Cl": 1.81}, "neighbours": {"C1": "1 F at 1.35 Å and 2 C at 1.38 Å", "C2, C3, C4 and C10": "1 H at 1.08 to 1.09 Å and 2 C at 1.38 to 1.40 Å (C–C–C 118 to 121°)", "C5": "2 H at 1.09 and 1.10 Å (106° apart) and 2 C at 1.50 and 1.51 Å (C–C–C 114°)", "C6": "2 C at 1.40 Å and 1 N at 1.40 Å", "C7": "2 N at 1.34 and 1.39 Å (115° apart) and 1 S at 1.67 Å", "C8": "1 O at 1.23 Å, 1 N at 1.37 Å and 1 C at 1.51 Å", "C9": "2 H at 1.09 Å (109° apart), 1 C at 1.50 Å and 1 Cl at 1.81 Å (C–C–Cl 111°)", "H1, H2, H4, H5, H6, H7, H8 and H10": "1 C at 1.08 to 1.10 Å", "H3": "1 N at 1.03 Å, facing 1 S at 2.32 Å (N–H···S 164°)", "H9": "1 N at 1.03 Å, facing 1 O at 1.78 Å (N–H···O 141°)", "O": "1 C at 1.23 Å", "N1 and N2": "1 H at 1.03 Å and 2 C at 1.34 to 1.40 Å (C–N–C 129 to 132°)", "S": "1 C at 1.67 Å", "Cl": "1 C at 1.81 Å", "F": "1 C at 1.35 Å"}, "lowest_mixture_of_other_formulas": [{"formula": "C", "share_of_atoms": 0.385}, {"formula": "NH4Cl", "space_group": "P-43m", "share_of_atoms": 0.231, "formation_energy_eV_per_atom": -0.706, "structure_is_from": "the Materials Project"}, {"formula": "NH4F", "space_group": "P-43m", "share_of_atoms": 0.231, "formation_energy_eV_per_atom": -0.962, "structure_is_from": "our own calculations"}, {"formula": "H2O", "space_group": "R-3", "share_of_atoms": 0.115, "formation_energy_eV_per_atom": -1.067, "structure_is_from": "the Materials Project"}, {"formula": "S", "share_of_atoms": 0.038}], "energy_above_that_mixture_meV_per_atom": 263}, "structure": {"cell": {"a": 5.237, "b": 8.733, "c": 11.843, "alpha": 99.83, "beta": 93.37, "gamma": 92.35}, "sites": [["C", "2i", 0.0011, 0.2674, 0.3692], ["C", "2i", 0.0599, 0.8342, 0.7327], ["C", "2i", 0.0973, 0.1692, 0.1777], ["C", "2i", 0.212, 0.3708, 0.3839], ["C", "2i", 0.2378, 0.8053, 0.2402], ["C", "2i", 0.3123, 0.2726, 0.1894], ["C", "2i", 0.3546, 0.645, 0.9342], ["C", "2i", 0.3664, 0.8054, 0.1297], ["C", "2i", 0.3663, 0.9131, 0.3423], ["C", "2i", 0.3696, 0.3735, 0.2938], ["H", "2i", 0.0517, 0.0908, 0.0968], ["H", "2i", 0.0405, 0.84, 0.2272], ["H", "2i", 0.1166, 0.6221, 0.0607], ["H", "2i", 0.2258, 0.9144, 0.7429], ["H", "2i", 0.221, 0.6862, 0.2574], ["H", "2i", 0.254, 0.448, 0.4652], ["H", "2i", 0.2469, 0.924, 0.4148], ["H", "2i", 0.4148, 0.0281, 0.3238], ["H", "2i", 0.4035, 0.1718, 0.0273], ["H", "2i", 0.4645, 0.5466, 0.6956], ["O", "2i", 0.4574, 0.1018, 0.881], ["N", "2i", 0.2623, 0.6937, 0.0414], ["N", "2i", 0.4569, 0.2625, 0.0927], ["S", "2i", 0.2241, 0.4807, 0.8546], ["Cl", "2i", 0.338, 0.1622, 0.6097], ["F", "2i", 0.1509, 0.7349, 0.5427]], "relaxed_in": "r²SCAN+rVV10", "before_relaxation": {"source": "a measured one from the Crystallography Open Database", "space_group": "P-1", "cell": {"a": 5.465, "b": 9.033, "c": 11.894, "alpha": 99.81, "beta": 93.23, "gamma": 94.62}, "sites": [["C", "2i", 0.0177, 0.2712, 0.3615], ["C", "2i", 0.0438, 0.8264, 0.7386], ["C", "2i", 0.1087, 0.1761, 0.1735], ["C", "2i", 0.2221, 0.3707, 0.3769], ["C", "2i", 0.238, 0.8054, 0.24], ["C", "2i", 0.3196, 0.2751, 0.1859], ["C", "2i", 0.355, 0.6433, 0.937], ["C", "2i", 0.3623, 0.8042, 0.1304], ["C", "2i", 0.3699, 0.9091, 0.3415], ["C", "2i", 0.3767, 0.373, 0.2889], ["H", "2i", 0.0695, 0.1103, 0.1046], ["H", "2i", 0.0729, 0.8352, 0.2293], ["H", "2i", 0.1348, 0.6401, 0.0576], ["H", "2i", 0.1852, 0.8931, 0.7472], ["H", "2i", 0.2233, 0.7037, 0.2565], ["H", "2i", 0.2576, 0.4367, 0.446], ["H", "2i", 0.2631, 0.9205, 0.4042], ["H", "2i", 0.4078, 0.0079, 0.3217], ["H", "2i", 0.4259, 0.1839, 0.0397], ["H", "2i", 0.4819, 0.5603, 0.7012], ["O", "2i", 0.4711, 0.1027, 0.8816], ["N", "2i", 0.2673, 0.69, 0.0439], ["N", "2i", 0.4628, 0.2643, 0.0898], ["S", "2i", 0.2278, 0.4826, 0.8589], ["Cl", "2i", 0.3524, 0.162, 0.614], ["F", "2i", 0.1325, 0.7296, 0.5508]]}}, "measured": ["Measured at 298 K: a = 5.465 Å, b = 9.033 Å, c = 11.894 Å, α = 99.81°, β = 93.23° and γ = 94.62° (Ismail and Yamin, X-ray Structure Analysis Online, 2009; COD 1551788). The relaxed volume is 7.5% smaller. In the measured cell, the relaxed fractional coordinates put every atom but H within 0.16 Å of its measured place, and every H within 0.30 Å. A measured place of H is often rough, above all where it was found with X-rays, which hardly see H and put it too near the atom that it is bonded to."], "notes_on_the_results": {"notes": ["DFT reaches this structure both by itself and after a learned potential has taken the relaxation's first steps. No distortion of lower symmetry was looked for, except any that an order of spins or orbitals brings, so the crystal may be unstable against one.", "Its volume ends 7% smaller than in the measured structure from which it began. The calculation leaves out thermal and zero-point expansion.", "The strongest bonds, judged by their lengths, form separate C₁₀H₁₀ON₂SClF groups, and the shortest contact between those is H–H at 2.16 Å. Between atoms other than H it is C–O at 3.26 Å.", "The formation energy is relative to graphite, H₂ molecules, O₂ molecules, N₂ molecules, orthorhombic S₈, Cl₂ molecules and F₂ molecules.", "The NH₄F in the mixture lies 11 meV per atom below a measured form, which is in space group P6_3mc (COD 2107259).", "No moments survive from a start with parallel spins.", "The band gap is indirect, from a point near k = (0.28, 0.1, −0.1) to a point near k = (0.33, 0.33, −0.44). At their nearest, the two edges' k-points lie 0.24 Å⁻¹ apart. The least direct gap lies at a point near k = (0.33, 0.33, 0.33). Here k is in the reciprocal axes of the conventional cell."]}, "run_times": {"relaxation_and_ground_state": ["The learned potential PET-MAD, first guess at the structure, which DFT may not use (52 atoms): 27 s on 4 vCPUs (AMD EPYC).", "r²SCAN+rVV10 single point, 2 runs (52 atoms, 20 k-points, spin-polarised): 10 to 26 s each on 16 vCPUs.", "r²SCAN+rVV10 relaxation, 4 runs (52 atoms): from 10 s (12 k-points, 5 steps) to 28 s (20 k-points, 15 steps) on 16 vCPUs (AMD EPYC), summing to 70 s.", "r²SCAN+rVV10 single point with band energies, 2 runs (52 atoms, 20 k-points): 16 s (bands at 105 k-points) and 30 s (bands at 53 k-points) on 16 vCPUs.", "Together these used 42 vCPU-minutes."]}}